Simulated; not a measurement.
{"property": "energy of a planar fault", "host": "Mg", "host_structure": "hcp", "fault": "I2 stacking fault on (0 0 0 1)", "series": ["The I2 stacking fault on (0 0 0 1) in hcp crystals", "Planar faults in hcp Mg"], "definition": "The energy is the excess over the perfect crystal, for each unit of the fault's area.", "method": "r²SCAN, with plane waves and PAW, in a periodic cell of 10 atoms with no vacuum, and one fault in its 26 Å. The stacking defines the structure, so none was searched for. The atoms and the cell relaxed along the normal, keeping the threefold symmetry. The plane waves faded out smoothly about a cutoff of 300 eV, with Gaussian smearing of 0.2 eV, and energies are taken to zero width. The k-mesh was 35×35×5 (generalised), shifted off Γ. The DFT code's search for lower electronic states ran on each final structure, and included magnetic ones. PBEsol, RPBE and LDA repeated it as single points on r²SCAN's structures, at 300, 300 and 300 eV. The structures were scaled by 0.999 for PBEsol, 1.016 for RPBE and 0.986 for LDA, which brings the pure host to that functional's own volume. There is no spin–orbit coupling, and no vibration or temperature. Neighbours are listed out to 3.86 Å, or to 1.22 times the nearest one's distance if that is more.", "known_errors": "Against measured intrinsic faults in eight fcc metals, three of them from compilations, the median error was 7% (11 mJ/m²) in r²SCAN, 9% in PBEsol and 21% in RPBE. Other stackings weren't checked, nor any hcp metal but Co. Cells half as long again moved 14 faults' energies by 1.2 mJ/m² (0.5%) on average, and at most by 9 (2.5%). A metal's expansion is an estimate, corrected by its leftover stress and a guessed stiffness, and can differ by 0.05 Å from its relaxed structure's.", "fault_energy_mJ_per_m2": {"r2SCAN": 50.7, "PBEsol": 35.9, "RPBE": 33.1, "LDA": 37.1}, "agreement": "The methods agree on the sign. They span 17.6, or 45% of their mean size.", "at_the_fault_r2SCAN": {"energy_for_each_cell_of_the_plane_meV": 27.7, "area_of_that_cell_ang2": 8.76, "expansion_along_the_normal_ang": 0.03, "before_relaxing_mJ_per_m2": 51.4, "layers_by_cubic_or_hexagonal_stacking": "hhhhcchhhh", "nearest_inequivalent_atoms": [{"element": "Mg", "height_ang": -3.89, "stacking": "hexagonal", "neighbours_ang": "3 Mg at 3.162, 3 Mg at 3.172, 6 Mg at 3.180"}, {"element": "Mg", "height_ang": -1.3, "stacking": "cubic", "neighbours_ang": "3 Mg at 3.172, 9 Mg at 3.181"}]}, "perfect_crystal_r2SCAN": {"space_group": "P6_3/mmc (194)", "unstrained_cell_to_which_the_indices_refer": {"a_ang": 3.18, "b_ang": 3.18, "c_ang": 5.157, "alpha": 90.0, "beta": 90.0, "gamma": 120.0}, "bulk_modulus_at_fixed_shape_and_sites_GPa": 40, "atoms": [{"element": "Mg", "neighbours_ang": "6 Mg at 3.166, 6 Mg at 3.180"}]}, "structure_r2SCAN": {"space_group": "R-3m (166)", "cell_ang": [[3.18, 0.0, 0.0], [1.59, 2.754, 0.0], [-1.59, -0.918, 25.814]], "atoms_ang": ["Mg 0.000 0.000 -0.014", "Mg 3.180 1.836 2.565", "Mg 0.000 0.000 5.143", "Mg 3.180 1.836 7.717", "Mg 0.000 0.000 10.303", "Mg 1.590 0.918 12.903", "Mg 3.180 1.836 15.490", "Mg 1.590 0.918 18.064", "Mg 3.180 1.836 20.642", "Mg 1.590 0.918 23.221"]}, "run_times": ["r²SCAN relaxation of the perfect crystal, in the DFT code (2 atoms): 12 s on 8 vCPUs (AMD EPYC).", "r²SCAN relaxation of a fault, with single points of it and of the perfect crystal, in the DFT code (10 atoms): 143 s on 16 vCPUs (AMD EPYC 9755).", "PBEsol search for the perfect crystal's volume, in the DFT code (2 atoms): 4 s on 8 vCPUs (AMD EPYC).", "PBEsol single points on r²SCAN's structures, in the DFT code (10 atoms): 42 s on 16 vCPUs (AMD EPYC 9755).", "RPBE search for the perfect crystal's volume, in the DFT code (2 atoms): 5 s on 8 vCPUs (AMD EPYC).", "RPBE single points on r²SCAN's structures, in the DFT code (10 atoms): 71 s on 16 vCPUs (AMD EPYC 9755).", "LDA search for the perfect crystal's volume, in the DFT code (2 atoms): 5 s on 8 vCPUs (AMD EPYC).", "LDA single points on r²SCAN's structures, in the DFT code (10 atoms): 39 s on 16 vCPUs (Intel Xeon 6975P-C)."]}